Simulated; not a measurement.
{"title": "H* + H* → H₂(g), at two neighbouring atoms of a step's edge (C–H and C–H) on H-covered 4H-SiC(0001) with bilayer steps", "sort": "recombinative desorption", "process": "epitaxy on 4H-SiC from the vapour, or its doping, pretreatment or contamination", "equation": "H* + H* → H₂(g)", "surface": "H-covered 4H-SiC(0001) with bilayer steps: the face that ends in Si, with a strip of the top bilayer, four zigzag chains wide, that runs along ⟨11-20⟩ and repeats every eight. The slab is two atomic layers thinner between the strips. The site is at the edge that ends in atoms with one dangling bond each. At the other edge, a top atom of Si is bonded to the lower terrace, and one of C bears two H. The terraces are far narrower than an off-axis wafer's, and only one of the polytype's two sorts of bilayer is on top. Each dangling bond bears H. The site is two neighbouring atoms of a step's edge (C and C), which each bear H. In the equation, * marks a group on the surface.", "series": [{"series": "recombinative desorption, as the face changes (reaction: H* + H* → H₂(g); crystal: 4H-SiC; cover of the other sites: H)", "what_changes": "the face", "here": "(0001) with bilayer steps, at two neighbouring atoms of a step's edge (C–H and C–H)"}, {"series": "recombinative desorption, as the reaction changes (crystal: 4H-SiC; face: (0001) with bilayer steps; cover of the other sites: H; site: two neighbouring atoms of a step's edge)", "what_changes": "the reaction", "here": "H* + H* → H₂(g), at two neighbouring atoms of a step's edge (C–H and C–H)"}, {"series": "recombinative desorption, as the site changes (reaction: H* + H* → H₂(g); crystal: 4H-SiC; face: (0001) with bilayer steps; cover of the other sites: H)", "what_changes": "the site", "here": "at two neighbouring atoms of a step's edge (C–H and C–H)"}], "method": {"slab": "The slab has 6 atomic layers, and was built at the bulk's r²SCAN+rVV10 lattice constants. Its lowest two layers are held, as is the underside's ending of H. The top's reconstruction and cover were chosen, and weren't tested against others. For this record DFT relaxed all but the 96 held atoms of the slab's 224 (Si₈₀C₈₀H₆₄), in a periodic cell of 12.30 by 21.30 Å at 90° (2.62 nm²) that is 20 Å high.", "dft": "Plane-wave PAW DFT in our DFT code, with a cutoff of 510 eV (around which the plane waves fade out), the single k-point (0.25, 0.25), Gaussian smearing of 0.02 eV and a dipole correction. Each gas is one molecule in a box, at the same cutoff. Structures were converged on r²SCAN+rVV10's own forces, to 0.03 eV/Å unless a doubt says otherwise, by our optimiser, in which a learned potential only chooses the next point. Each energy is then a single point with a search for lower electronic states, magnetic ones included. The values in HSE06-D3(BJ), rev-vdW-DF2, RPBE and ωB97M-V are such single points on r²SCAN+rVV10's structures, and not those methods' own minima or saddles. RPBE has no dispersion term, so can put a state that dispersion binds, as it does a large adsorbed molecule, far too high.", "search": "Paths were searched with the potential PET-MAD (PET-MAD-S 1.6, learned from r²SCAN without spin), with D3(BJ) added. From 1 choice of reacting atoms it relaxed 95 poses with the bonds half made, tried to climb from 1 of them to saddles, and drove the bonds from 10 other starts, and found 10 paths, repeats included. 3 of the lowest paths were then tried in DFT. The record gives one that runs downhill from the gas if there is one, and otherwise the lowest, preferring those without side reactions. Each saddle has a negative curvature in DFT, and was followed down on both sides. A lower path, or another reaction altogether, may exist.", "zero_point_terms": "They are harmonic, from the vibrations of 12 atoms at and around the reacting bonds, with all the others held. Each is for r²SCAN+rVV10's own states, and needn't suit a method whose value is between others.", "warnings": "The optimiser's points go through the program's interface for dynamics, which can warn of a trajectory's energy whenever the search jumps to an unrelated structure. A real change of electronic state at a given structure shows against its single point, and is then listed as a doubt."}, "known_errors": ["This sort of step missed our check against measurements. Against 6 measured barriers to the desorption of H₂ from Si, Ge and diamond, and of HCl and HBr from Ge, with zero-point terms added and the lowest of our mechanisms for each, r²SCAN+rVV10 was off by 0.33 eV on average (15% of their mean size), and too high in 4. On the same structures the error was 0.34 eV (15%) in HSE06-D3(BJ), 0.43 eV (19%) in rev-vdW-DF2, 0.49 eV (21%) in RPBE. Of 8 differences over 0.3 eV between those cases, r²SCAN+rVV10 had the right sign in 8, and was off by 0.63 eV (39%) on average. Most of the references rest on desorption peaks with an assumed prefactor, and are uncertain by about 15%. The largest misses, on diamond, are each for one mechanism. ", "In 94 random steps of this kind, a second search with two to four times the tries found a path more than 0.1 eV lower, or one with no barrier, in 6, where barriers averaged 1.0 eV. Six slower ones hadn't ended, and neither search can find a mechanism that wasn't among its routes.", "On our structures, mostly of non-metals, VASP's single points repeated 133 of r²SCAN+rVV10's barriers to 0.008 eV on average (1% of their mean size), and 159 reaction energies to 0.012 eV (1%). A finer k-mesh moved such values by under 0.01 eV on average (under 1%), and by 0.17 eV at most.", "Energies are electronic ones, extrapolated to no smearing, with no zero-point, thermal or entropy terms and no spin–orbit coupling. They hold for this slab and coverage, and the slab's size wasn't varied for this case."], "doubts": ["Some of these results are doubtful; see the notes after them."], "reacting_bonds": {"site_and_mechanism": "the two groups join and leave", "bonds_to_form": ["H223–H224"], "bonds_to_break": ["C30–H223", "C31–H224"]}, "outcome": "One saddle was found on the path.", "values": [{"quantity": "barrier, for a part of the step", "definition": "The energy of the saddle less that of the surface before the step.", "eV": {"r²SCAN+rVV10": 4.53, "HSE06-D3(BJ)": 4.75, "rev-vdW-DF2": 4.55, "RPBE": 4.51, "ωB97M-V": 5.11}, "agreement": "The slab's 4 methods with dispersion span 0.58 eV, or 13% of r²SCAN+rVV10's value.", "zero_point_term_to_add_eV": {"r²SCAN+rVV10": -0.35}}, {"quantity": "reverse barrier, for a part of the step", "definition": "The energy of the saddle less that of the path's end.", "eV": {"r²SCAN+rVV10": 0.42, "HSE06-D3(BJ)": 0.39, "rev-vdW-DF2": 0.41, "RPBE": 0.56, "ωB97M-V": 0.53}, "agreement": "The slab's 4 methods with dispersion span 0.14 eV, or 33% of r²SCAN+rVV10's value.", "zero_point_term_to_add_eV": {"r²SCAN+rVV10": -0.05}}, {"quantity": "reaction energy", "definition": "The energy of the products apart less that of the surface before the step. It's negative where the step releases energy. The surface after is the lowest of 2 relaxed forms.", "eV": {"r²SCAN+rVV10": 4.16, "HSE06-D3(BJ)": 4.44, "rev-vdW-DF2": 4.21, "RPBE": 3.93, "ωB97M-V": 4.65}, "agreement": "The slab's 4 methods with dispersion agree on the sign, and span 0.49 eV, or 12% of r²SCAN+rVV10's value. RPBE, without dispersion, has the same sign as r²SCAN+rVV10.", "zero_point_term_to_add_eV": {"r²SCAN+rVV10": -0.34}}, {"quantity": "reaction energy before anything leaves", "definition": "The energy of the path's end less that of the surface before the step.", "eV": {"r²SCAN+rVV10": 4.11, "HSE06-D3(BJ)": 4.37, "rev-vdW-DF2": 4.14, "RPBE": 3.96, "ωB97M-V": 4.58}, "agreement": "The slab's 4 methods with dispersion agree on the sign, and span 0.47 eV, or 11% of r²SCAN+rVV10's value. RPBE, without dispersion, has the same sign as r²SCAN+rVV10.", "zero_point_term_to_add_eV": {"r²SCAN+rVV10": -0.31}}, {"quantity": "desorption energy of what leaves", "definition": "The energy of the products apart less that of the path's end. It includes the surface's relaxation afterwards, and no barrier to it was searched for.", "eV": {"r²SCAN+rVV10": 0.05, "HSE06-D3(BJ)": 0.08, "rev-vdW-DF2": 0.06, "RPBE": -0.03, "ωB97M-V": 0.07}, "agreement": "The slab's 4 methods with dispersion agree on the sign, and span 0.03 eV.", "zero_point_term_to_add_eV": {"r²SCAN+rVV10": -0.03}}], "notes": ["Where two minima follow each other on the path, the saddle between them wasn't located. They can differ in conformation or in bonding.", "No rate is given, since the barrier or the vibrations that were calculated don't support one."], "states": {"about": "All of these are r²SCAN+rVV10's, unless a key names another method. An atom's number is its place in the cell, and a bonded neighbour is any atom within about 1.3 times the sum of the covalent radii, which at a saddle can be a mere contact. Energies count from the surface before the step, with any arriving gas far away. An imaginary wavenumber is from DFT's curvature along a direction that the optimiser's model gave, so its size is a lower limit. Stiff vibrations are the harmonic ones above 1300 cm⁻¹, of the atoms around the reacting bonds alone. Bader's charges are left out where their basins were doubtful, and on a slab with covalent bonds between like atoms, where their signs can mislead. Löwdin's are on another scale, and are too positive by the electrons that their orbitals miss, as their mean shows. Atoms' moments are Hirshfeld's. A slab's gap and edges are those of the whole thin slab at its k-points, surface states and underside included, so they aren't the material's own. Those points omit Γ, so they can overstate even the slab's gap, and serve only to compare states. Where a molecule has no bound empty level, its LUMO is a state of its box. The dipole is the whole cell's, and is positive where its positive end is on top.", "in_order": [{"state": "the surface before the step", "is": "a minimum", "energy_eV": 0.0, "lengths_Å": {"H223–H224": 3.08, "C30–H223": 1.1, "C31–H224": 1.1}, "stiff_vibrations_per_cm": [2169, 2174, 2181, 3014, 3015], "bonded_neighbours_Å": {"C30": "H223 1.10, Si14 1.87, Si15 1.87, Si46 1.88", "C31": "H224 1.10, Si15 1.87, Si16 1.87, Si47 1.88", "H223": "C30 1.10", "H224": "C31 1.10"}, "loewdin_charges_e": {"C30": -0.95, "C31": -0.95, "H223": 0.21, "H224": 0.21, "mean of all atoms": 0.04}, "gap_eV": {"r²SCAN+rVV10": 3.36, "HSE06-D3(BJ)": 3.98}, "band_edges_from_the_vacuum_eV": {"r²SCAN+rVV10": {"highest_filled": -5.94, "lowest_empty": -2.58}, "HSE06-D3(BJ)": {"highest_filled": -6.33, "lowest_empty": -2.34}}, "dipole_e_Å": -2.38}, {"state": "the path's start", "is": "a minimum", "energy_eV": 0.0, "lengths_Å": {"H223–H224": 3.08, "C30–H223": 1.1, "C31–H224": 1.1}}, {"state": "intermediate 1", "is": "a minimum", "energy_eV": 4.33, "lengths_Å": {"H223–H224": 2.18, "C30–H223": 1.1, "C31–H224": 4.67}}, {"state": "the saddle", "is": "a saddle", "energy_eV": 4.53, "lengths_Å": {"H223–H224": 0.94, "C30–H223": 1.35, "C31–H224": 3.9}, "angles_deg": {"C30–H223–H224": 175, "C31–H224–H223": 52}, "imaginary_wavenumber_per_cm": 1147, "stiff_vibrations_per_cm": [1516, 2177, 2179, 2189], "bonded_neighbours_Å": {"C30": "H223 1.35, Si15 1.86, Si14 1.86, Si46 1.87", "C31": "Si15 1.84, Si16 1.85, Si47 1.85", "H223": "H224 0.94, C30 1.35", "H224": "H223 0.94"}, "loewdin_charges_e": {"C30": -0.85, "C31": -0.78, "H223": 0.09, "H224": 0.01, "mean of all atoms": 0.04}, "moments_muB": {"cell": 2.0, "C31": 0.61, "H224": 0.38, "C30": 0.34}, "gap_eV": {"r²SCAN+rVV10": 1.63, "HSE06-D3(BJ)": 2.34}, "dipole_e_Å": -2.43}, {"state": "the path's end", "is": "a minimum", "energy_eV": 4.11, "lengths_Å": {"H223–H224": 0.74, "C30–H223": 2.8, "C31–H224": 4.8}, "stiff_vibrations_per_cm": [2178, 2180, 2191, 4378], "bonded_neighbours_Å": {"C30": "Si15 1.84, Si14 1.85, Si46 1.85", "C31": "Si15 1.84, Si16 1.85, Si47 1.85", "H223": "H224 0.74", "H224": "H223 0.74"}, "loewdin_charges_e": {"C30": -0.78, "C31": -0.78, "H223": 0.01, "H224": 0.05, "mean of all atoms": 0.04}, "moments_muB": {"cell": 2.0, "C31": 0.61, "C30": 0.6, "Si15": 0.11}, "gap_eV": {"r²SCAN+rVV10": 1.6, "HSE06-D3(BJ)": 2.28}, "dipole_e_Å": -2.41}, {"state": "the surface after the step", "is": "a minimum", "stiff_vibrations_per_cm": [2179, 2180, 2191], "bonded_neighbours_Å": {"C30": "Si15 1.84, Si14 1.85, Si46 1.85", "C31": "Si15 1.84, Si16 1.85, Si47 1.85"}, "loewdin_charges_e": {"C30": -0.78, "C31": -0.78, "mean of all atoms": 0.04}, "moments_muB": {"cell": 2.0, "C31": 0.61, "C30": 0.61, "Si15": 0.11}, "gap_eV": {"r²SCAN+rVV10": 1.62, "HSE06-D3(BJ)": 2.3}, "band_edges_from_the_vacuum_eV": {"r²SCAN+rVV10": {"highest_filled": -5.94, "lowest_empty": -4.33}, "HSE06-D3(BJ)": {"highest_filled": -6.32, "lowest_empty": -4.02}}, "dipole_e_Å": -2.42}, {"state": "the leaving gas", "is": "a molecule of H₂", "lengths_Å": {"H223–H224": 0.74}, "stiff_vibrations_per_cm": [4428], "bonded_neighbours_Å": {"H223": "H224 0.74", "H224": "H223 0.74"}, "loewdin_charges_e": {"H223": 0.04, "H224": 0.04, "mean of all atoms": 0.04}, "homo_lumo_gap_eV": {"r²SCAN+rVV10": 10.91, "HSE06-D3(BJ)": 11.49}}]}, "structures": {"about": "Positions in Å of the reacting groups and the atoms that hold them, with the vacuum along +z. The slab is periodic in its plane, so two bonded atoms may be printed a cell apart. The minima and saddles are r²SCAN+rVV10's.", "the path's start": "Si14 3.08 8.77 12.75; Si15 6.15 8.77 12.75; Si16 9.22 8.77 12.75; C30 4.61 9.64 12.12; C31 7.69 9.64 12.12; Si46 4.61 9.74 10.24; Si47 7.69 9.74 10.24; H223 4.61 10.65 12.54; H224 7.69 10.65 12.54", "the saddle": "Si14 3.06 8.76 12.76; Si15 6.15 8.77 12.77; Si16 9.24 8.78 12.76; C30 4.61 9.58 12.11; C31 7.69 9.50 12.06; Si46 4.61 9.76 10.24; Si47 7.69 9.75 10.23; H223 4.60 10.76 12.75; H224 4.60 11.54 13.28", "the path's end": "Si14 3.06 8.78 12.76; Si15 6.15 8.79 12.77; Si16 9.24 8.78 12.76; C30 4.61 9.50 12.06; C31 7.69 9.51 12.06; Si46 4.61 9.75 10.23; Si47 7.69 9.75 10.23; H223 4.50 11.55 13.96; H224 4.43 12.00 14.56"}, "notes_on_the_results": {"doubts": ["C31–H224 parted between the path's start and intermediate 1, where no saddle was located, so the saddles given are those of other parts of the step.", "Intermediate 1 lies 4.33 eV above the path's start. No path up to it was converged, so a higher saddle may lie there.", "The total spin changes between intermediate 1 and the saddle. The crossing between the spin states wasn't calculated, and may lie higher or slow the step.", "The program warned of the electronic state or energy of the path's end (changed order)."]}, "run_times": ["relaxations with the learned potential PET-MAD and D3(BJ) (224 atoms): 48 s on 8 vCPUs (AMD EPYC).", "search for the step's paths with the learned potential PET-MAD and D3(BJ) (224 atoms): 980 s on 16 vCPUs (AMD EPYC).", "r²SCAN+rVV10 relaxation in our DFT code, with the learned potential PET-MAD choosing the steps, 4 runs (222 to 224 atoms): 69 to 319 s each on 16 vCPUs (AMD EPYC).", "r²SCAN+rVV10 single point in our DFT code, with a search for lower electronic states, 12 runs (222 to 224 atoms): 137 to 563 s each on 16 vCPUs (AMD EPYC, Intel Xeon).", "r²SCAN+rVV10 search for saddles and their ends in our DFT code, with the learned potential PET-MAD choosing the steps, 2 runs (224 atoms): 1,748 to 3,903 s each on 16 vCPUs (AMD EPYC).", "r²SCAN+rVV10 relaxation of a molecule in our DFT code, with the learned potential PET-MAD choosing the steps (2 atoms): 21 s on 8 vCPUs (AMD EPYC).", "r²SCAN+rVV10 single point of a molecule in our DFT code, with a search for lower electronic states (2 atoms): 23 s on 8 vCPUs (AMD EPYC).", "rev-vdW-DF2 single point of a molecule in our DFT code, with a search for lower electronic states (2 atoms): 17 s on 8 vCPUs (AMD EPYC).", "RPBE single point of a molecule in our DFT code, with a search for lower electronic states (2 atoms): 7 s on 8 vCPUs (AMD EPYC).", "HSE06-D3(BJ) single point of a molecule in our DFT code, with a search for lower electronic states (2 atoms): 13 s on 8 vCPUs (AMD EPYC).", "ωB97M-V single point of a molecule in our DFT code, with a search for lower electronic states (2 atoms): 40 s on 8 vCPUs (AMD EPYC).", "rev-vdW-DF2 single point in our DFT code, with a search for lower electronic states (224 atoms): 73 s on 16 vCPUs (AMD EPYC).", "RPBE single point in our DFT code, with a search for lower electronic states (224 atoms): 55 s on 16 vCPUs (AMD EPYC).", "HSE06-D3(BJ) single point in our DFT code, with a search for lower electronic states (224 atoms): 23 s on one H200.", "ωB97M-V single point in our DFT code, with a search for lower electronic states (224 atoms): 67 s on one H200.", "rev-vdW-DF2 single points on 3 structures in our DFT code, with a search for lower electronic states (224 atoms): 854 s on 16 vCPUs (AMD EPYC).", "RPBE single points on 3 structures in our DFT code, with a search for lower electronic states (224 atoms): 806 s on 16 vCPUs (AMD EPYC).", "HSE06-D3(BJ) single points on 3 structures in our DFT code, with a search for lower electronic states (224 atoms): 66 s on one H200.", "ωB97M-V single points on 3 structures in our DFT code, with a search for lower electronic states (224 atoms): 243 s on one H200.", "r²SCAN+rVV10 force constants by finite differences in our DFT code, 4 runs (222 to 224 atoms): 1,203 to 5,045 s each on 16 vCPUs (AMD EPYC).", "r²SCAN+rVV10 force constants by finite differences in our DFT code (2 atoms): 31 s on 8 vCPUs (AMD EPYC)."]}